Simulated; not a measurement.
{"title": "The residual resistivity of amorphous Ta72Al18C10", "composition, at.%": {"Ta": 72.1, "Al": 17.9, "C": 10.0}, "series": ["The residual resistivity of amorphous Ta–Al–C with Ta:Al about 4:1", "The residual resistivity of amorphous Ta–Al–C with about 10 at.% C"], "method": "The Kubo–Greenwood formula, summed by our own script on the levels and velocities of plane-wave PAW DFT in VASP 6.6.1, in r²SCAN, PBEsol and LDA, all on structures that PBEsol relaxed at 520 eV on 2×2×2 k-points. Each method has one self-consistent run on each cell, on 8 other inequivalent k-points, at 400 eV, with a Gaussian smearing of 0.1 eV and the PBE PAW datasets C, Al and Ta. The runs have no spin, and no moments were tried. A periodic cell conducts perfectly by itself, so each one's conductivity, as a mean over directions, was summed with an added scattering rate η of 0.1 to 0.5 eV (a Lorentzian's half width), and fitted to 1/(ρ + aη) + cη. The result is the cells' mean ρ, and the extrapolation is our own. The atoms are at rest, so it leaves out phonons, as well as grain boundaries, surfaces, spin–orbit coupling and localisation beyond the cell.", "structures found by": "Three glasses of 140 atoms in a cube were quenched on the learned potential PET-MAD-XS, which has no spin, with every mass set to 40 u. Each random packing was held at 4200 K for 4 ps, cooled to 1260 K at a fixed volume, in 20 ps, and then further at zero pressure. The learned potential PET-MAD relaxed its atoms, and PBEsol then relaxed those and its volume. That is a far faster quench than any real one, and a deposited film may be less dense, differently ordered, partly crystalline or of several phases.", "our tests": "We haven't tested the size of the glass's cell, or the speed of its quench.", "lab check": "This method missed its lab check on glasses. r²SCAN (or PBEsol, for one with moments) was off by a factor of 1.5 on average, where our limit for passing is 1.35, against the measured resistivities of 14 amorphous alloys of transition metals with Si, Al or N. It was too low for 12 of them, and sevenfold too low for the richest in Si. It also put two of Ti with Si in the wrong order, among three pairs that differ only in composition. All were of two elements, only one had N, and none had Cu, Ru, Rh, Ir, B, C, O or two transition metals.", "results": {"r²SCAN": {"the residual resistivity, in µΩ·cm": 168, "the same from each cell alone, µΩ·cm": [165, 175, 165], "the same from η of 0.2 to 0.6 eV, µΩ·cm": 168, "states at the Fermi level, per eV and atom": 0.62}, "PBEsol": {"the residual resistivity, in µΩ·cm": 156, "the same from each cell alone, µΩ·cm": [153, 163, 153], "the same from η of 0.2 to 0.6 eV, µΩ·cm": 156, "states at the Fermi level, per eV and atom": 0.68}, "LDA": {"the residual resistivity, in µΩ·cm": 152, "the same from each cell alone, µΩ·cm": [148, 158, 149], "the same from η of 0.2 to 0.6 eV, µΩ·cm": 152, "states at the Fermi level, per eV and atom": 0.69}}, "the methods' range, as % of their mean": 10, "each element's rough share of the states at the Fermi level within the atoms' spheres, in r²SCAN, %": {"Ta": 97, "Al": 2, "C": 1}, "the relaxed cells, in PBEsol": {"density, g/cm³": 13.9, "shortest and typical distance from an atom of the first element to the nearest of the second, Å": {"C–C": [2.93, 3.6], "C–Al": [2.01, 3.18], "C–Ta": [2.06, 2.12], "Al–Al": [2.48, 2.69], "Al–Ta": [2.53, 2.67], "Ta–Ta": [2.5, 2.72]}}, "the first cell": {"vectors, Å": [[13.177, 0.0, 0.0], [0.0, 13.177, 0.0], [0.0, 0.0, 13.177]], "atoms, Å": [["C", 8.11, 4.21, 10.38], ["C", 0.7, 6.61, 1.88], ["C", 4.76, 10.68, 7.61], ["C", 4.53, 7.45, 5.32], ["C", 7.58, 1.11, 10.96], ["C", 1.31, 2.49, 3.09], ["C", 4.86, 11.14, 11.46], ["C", 5.34, 3.03, 11.59], ["C", 8.82, 10.58, 11.98], ["C", 2.34, 9.55, 10.38], ["C", 6.97, 11.19, 4.3], ["C", 1.13, 2.69, 7.35], ["C", 11.9, 3.98, 8.73], ["C", 11.66, 7.68, 7.71], ["Al", 3.71, 11.92, 3.31], ["Al", 11.09, 7.76, 11.64], ["Al", 7.08, 3.8, 7.15], ["Al", 2.24, 5.7, 9.18], ["Al", 11.93, 12.06, 9.56], ["Al", 9.48, 5.85, 3.85], ["Al", 10.29, 12.18, 0.96], ["Al", 11.71, 4.31, 4.65], ["Al", 8.24, 8.55, 2.48], ["Al", 10.09, 4.39, 12.99], ["Al", 9.45, 11.54, 7.54], ["Al", 5.29, 5.28, 2.33], ["Al", 8.11, 2.79, 0.63], ["Al", 9.41, 3.89, 5.87], ["Al", 0.47, 6.09, 5.4], ["Al", 4.16, 1.81, 9.69], ["Al", 0.28, 11.79, 11.87], ["Al", 2.58, 5.4, 1.56], ["Al", 3.17, 1.85, 7.22], ["Al", 3.31, 3.14, 3.11], ["Al", 11.15, 0.27, 7.27], ["Al", 12.42, 9.39, 3.56], ["Al", 4.17, 7.76, 2.14], ["Al", 2.71, 2.15, 11.86], ["Al", 2.86, 10.39, 12.16], ["Ta", 7.79, 12.67, 5.67], ["Ta", 6.8, 11.23, 8.15], ["Ta", 7.49, 8.46, 8.78], ["Ta", 12.89, 8.57, 6.13], ["Ta", 3.73, 9.23, 4.42], ["Ta", 4.42, 4.77, 10.71], ["Ta", 1.55, 7.85, 3.35], ["Ta", 6.83, 4.56, 12.28], ["Ta", 0.58, 0.93, 10.72], ["Ta", 9.98, 8.42, 4.48], ["Ta", 0.8, 3.41, 9.33], ["Ta", 9.58, 4.24, 8.63], ["Ta", 5.89, 9.96, 2.87], ["Ta", 10.14, 6.85, 1.11], ["Ta", 4.53, 4.05, 8.23], ["Ta", 4.48, 7.14, 8.79], ["Ta", 2.0, 4.9, 12.04], ["Ta", 5.05, 9.22, 13.04], ["Ta", 12.97, 5.42, 0.38], ["Ta", 8.6, 8.52, 12.57], ["Ta", 2.0, 7.72, 0.3], ["Ta", 4.4, 10.01, 9.66], ["Ta", 1.37, 2.78, 0.99], ["Ta", 3.41, 5.88, 4.33], ["Ta", 11.31, 4.25, 2.06], ["Ta", 6.2, 1.4, 12.6], ["Ta", 10.99, 10.52, 12.24], ["Ta", 7.79, 10.76, 0.82], ["Ta", 10.08, 0.83, 4.67], ["Ta", 1.61, 11.34, 9.44], ["Ta", 6.1, 7.46, 11.1], ["Ta", 2.36, 12.67, 5.84], ["Ta", 8.82, 6.05, 11.3], ["Ta", 5.44, 5.92, 6.51], ["Ta", 8.85, 0.15, 9.51], ["Ta", 5.28, 11.93, 0.22], ["Ta", 7.7, 9.61, 5.54], ["Ta", 2.16, 4.48, 6.75], ["Ta", 10.57, 9.61, 1.79], ["Ta", 6.98, 5.65, 9.17], ["Ta", 1.5, 8.42, 8.75], ["Ta", 5.94, 1.17, 7.45], ["Ta", 12.84, 5.94, 8.14], ["Ta", 8.51, 12.71, 12.12], ["Ta", 2.26, 12.82, 0.33], ["Ta", 2.73, 10.1, 6.9], ["Ta", 6.92, 10.39, 11.07], ["Ta", 10.96, 11.05, 5.28], ["Ta", 2.61, 7.31, 6.5], ["Ta", 2.78, 10.08, 1.69], ["Ta", 5.42, 8.8, 6.82], ["Ta", 8.33, 0.55, 1.96], ["Ta", 3.89, 12.53, 8.2], ["Ta", 9.55, 10.1, 9.93], ["Ta", 6.71, 2.72, 9.84], ["Ta", 4.7, 3.45, 5.54], ["Ta", 11.39, 1.93, 9.46], ["Ta", 1.49, 2.27, 5.2], ["Ta", 8.86, 1.7, 7.36], ["Ta", 4.44, 6.22, 13.01], ["Ta", 11.47, 4.87, 10.65], ["Ta", 4.45, 0.94, 4.75], ["Ta", 6.26, 12.8, 3.02], ["Ta", 12.87, 0.1, 5.32], ["Ta", 10.9, 6.32, 6.24], ["Ta", 6.28, 7.39, 4.07], ["Ta", 12.6, 8.22, 0.84], ["Ta", 9.24, 2.56, 11.26], ["Ta", 6.02, 12.87, 10.22], ["Ta", 1.13, 10.87, 4.38], ["Ta", 0.64, 0.68, 7.95], ["Ta", 0.79, 4.58, 3.19], ["Ta", 10.54, 1.68, 1.01], ["Ta", 12.04, 6.75, 3.28], ["Ta", 8.21, 6.64, 6.53], ["Ta", 4.33, 3.51, 0.33], ["Ta", 11.86, 12.36, 3.02], ["Ta", 13.09, 11.08, 7.15], ["Ta", 12.09, 2.88, 6.88], ["Ta", 10.1, 7.0, 9.09], ["Ta", 5.25, 11.43, 5.61], ["Ta", 6.64, 7.34, 0.84], ["Ta", 9.18, 3.09, 3.16], ["Ta", 0.29, 6.7, 10.82], ["Ta", 6.09, 2.63, 2.52], ["Ta", 4.17, 1.0, 1.53], ["Ta", 12.11, 9.16, 9.25], ["Ta", 12.35, 2.85, 12.24], ["Ta", 7.99, 5.23, 1.71], ["Ta", 3.39, 12.77, 11.02], ["Ta", 12.89, 0.43, 0.66], ["Ta", 3.09, 7.62, 11.0], ["Ta", 7.01, 4.75, 4.43], ["Ta", 0.48, 9.2, 11.51], ["Ta", 10.08, 9.03, 7.15], ["Ta", 12.36, 2.02, 3.34], ["Ta", 7.32, 2.04, 4.93], ["Ta", 11.14, 0.28, 11.74], ["Ta", 8.91, 11.2, 3.35], ["Ta", 1.54, 0.32, 2.96], ["Ta", 0.18, 10.86, 1.34]]}, "run_times": ["melting and quenching, on the learned potential PET-MAD-XS, 3 runs (140 atoms): 1,097 to 1,100 s each on 4 vCPUs (AMD EPYC).", "relaxations with the learned potential PET-MAD, and not DFT, 3 runs (140 atoms): 30 to 61 s each on 4 vCPUs (AMD EPYC).", "PBEsol relaxation, in VASP, 7 runs (140 atoms): 688 to 3,277 s each on 32 vCPUs (AMD EPYC, Intel Xeon).", "r²SCAN single point with optical matrix elements, in VASP, 3 runs (140 atoms): 805 to 1,186 s each on 32 vCPUs (AMD EPYC).", "PBEsol single point with optical matrix elements, in VASP, 3 runs (140 atoms): 499 to 1,075 s each on 32 vCPUs (AMD EPYC, Intel Xeon).", "LDA single point with optical matrix elements, in VASP, 3 runs (140 atoms): 472 to 695 s each on 32 vCPUs (AMD EPYC)."]}